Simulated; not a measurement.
{"formula": "Li2CeCl6", "space_group": "P-31c", "property": "refractive index and optical absorption", "method": {"name": "r²SCAN+rVV10 by independent particles, moved to HSE06's gap, without excitons, local fields, phonons or spin–orbit coupling", "program": "dft", "known_error": "In our tests on 54 crystals with direct gaps over 1.2 eV, it missed the refractive index measured below the gap by 3% on average, while Abbe numbers were about a quarter too high, and absorption near the edge was often only half the measured."}, "notes": ["Local fields would lower the index and the absorption most for light polarised perpendicular to its layers. In our tests on four layered semiconductors, that index less the one within the layers was 0.2 to 0.6 too high, so a large birefringence may be half the real one, and a small one many times too small or of the wrong sign. r²SCAN+rVV10 misplaces the f levels of Ce, so the transitions from or to them are unreliable.", "The onsets share the error of HSE06's gap. In our three tests on gaps that end in an empty f level, HSE06 without spin–orbit coupling lay 0 to 1.1 eV above the measured optical gap.", "Coordinates of k are in the reciprocal axes of the conventional cell.", "The remaining notes are on the crystal's structure and ground state.", "The gap of a halide in r²SCAN+rVV10 is typically 25 to 35% too narrow, by our tests."], "caution": "Some of these results are doubtful; see the notes after them.", "structure": {"cell": {"a": 6.517, "c": 11.685}, "sites": [["Li", "2a", 0, 0, 0.25], ["Li", "2c", "1/3", "2/3", 0.25], ["Ce", "2d", "2/3", "1/3", 0.25], ["Cl", "12i", 0.007, 0.3333, 0.1294]], "relaxed_in": "r²SCAN+rVV10", "starting_structure": "a guess, made by putting other elements into another crystal's structure, and relaxing or resizing it with learned potentials"}, "values": {"refractive_index_at_long_wavelengths": 1.86, "electronic_permittivity": 3.45, "refractive_index_at_589_nm": 1.93, "refractive_index_at_589_nm_by_polarisation": {"across c": 1.96, "along c": 1.87}, "birefringence_at_long_wavelengths": 0.073, "birefringence_at_589_nm": 0.09, "abbe_number": 13, "onset_of_direct_absorption_at_1_per_μm_eV": 3.4, "onset_above_band_gap_eV": 0.18, "onset_of_direct_absorption_at_10_per_μm_eV": 3.46, "direct_absorption_at_589_nm_per_μm": 0, "efficiency_of_an_ideal_solar_cell_0.5_μm_thick_by_direct_absorption_percent": 1.8}, "ground_state": {"method": "r²SCAN+rVV10", "program": "dft", "energy_above_hull_meV_per_atom": 19, "magnetic_order": "none"}, "notes_on_the_results": {"notes": ["Every transition is moved up by 1.35 eV, which makes the least direct gap 3.22 eV, as in HSE06. That is also its band gap.", "The transition across r²SCAN+rVV10's least direct gap, at a point near k = (0.14, 0.02, 0), is forbidden or nearly so: its Kane energy 2|p|²/m is under 0.01 eV. No transition at that point up to 3.0 eV higher has a mean Kane energy of 1 eV.", "Up to 10 eV, the mean ε₂, smoothed by 0.1 eV, has peaks of 2.8 at 3.8 eV, 1.7 at 4.6 eV, 2.4 at 5.4 eV and 3.1 at 7.7 eV.", "Spin–orbit coupling, which is left out, narrows the band gap by 0.08 eV, and may move the onsets by as much."]}, "run_times": {"this_property": ["HSE06 single point with band energies (18 atoms, 32 k-points, bands at 1 k-point): 60 s on 16 vCPUs (AMD EPYC).", "r²SCAN+rVV10 single point with independent-particle optics (18 atoms, 48 k-points, 164 bands, k·p interpolation between the k-points): 64 s on 4 vCPUs (AMD EPYC).", "r²SCAN+rVV10 single point with independent-particle optics (18 atoms, 48 k-points, 1 k-point for the optics, 55 empty bands): 46 s on 4 vCPUs (AMD EPYC).", "Together these used 23 vCPU-minutes."]}}